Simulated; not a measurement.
{"material": "amorphous SiO₂/largely crystalline HfO₂ with an oxide layer of 75% Rb and 25% U", "family": "dipole layers between amorphous silica and largely crystalline hafnia", "design": {"dopant": "Rb", "codopant": "U", "share": 25}, "added_cations_1e14_per_cm2": {"Rb": 5.44, "U": 1.81}, "method": "Learned potentials made this structure. NEP89 quenched the two films, and PET-MAD relaxed them, and then, with every mass set to 25 u, melted the middle of the stack at 5000 K, held it at 3200 K for 4.5 ps, cooled it to 1400 K in 9 ps and then to 100 K, and relaxed it. r²SCAN at 500 eV (PAW, Γ point, dipole correction) then relaxed it for up to 12 steps, towards 0.12 eV/Å. Atoms tagged 0 stayed where the potentials put them, and those tagged 2 moved as one body. The undoped stacks' and crystalline oxides' values were calculated beforehand in the DFT code, with the same PAW files. A threshold shift is the vacuum step of a blank, which is the same stack with a layer of HfO₂, less this stack's.", "check_against_measurements": "This method missed its check: for six elements, differences between mean shifts were 0.32 V off, where 0.25 was allowed and predicting no change gives 0.44. That supports a large change's direction, and not its size. The other quantities are unchecked. No measured shift was compared for Rb. No measured shift was compared for U.", "limits": "There is no silicon channel, gate metal or fixed charge, and the layer was put at the interface by hand. The potentials have no explicit long-range electrostatics. PET-MAD's energies favour large dipoles more than r²SCAN's do, so it probably exaggerates differences between layers. The slab's free faces can set its gap. The melt's height is fixed by an assumed volume for each oxide, which the added thickness mostly repeats.", "note": "This is one small glass. Its step scatters from glass to glass by 0.6 to 1.2 V, depending on the layer, so only the mean of many is a prediction. A state's shares are as the DFT code divides it among the atoms, and another division would give other shares.", "zero_of_the_shifts": "The blank only adds HfO₂ to HfO₂, which should shift nothing, yet its vacuum step lies 0.26 ± 0.05 V from that of the stack with no layer, for an unknown cause. So the zero of these shifts is unsure by about that much, and those from the blank were mostly more negative than the measured ones.", "threshold_shift_of_all_cells_V": {"mean": -1.321, "standard_error": 0.109, "cells": 113, "mean_from_the_stack_with_no_layer": -1.048}, "r2SCAN": {"vacuum_step_hafnia_less_silica_eV": -0.666, "slab_gap_eV": 2.062, "highest_filled_state_shares": {"O": 0.83, "Si": 0.0, "Hf": 0.02, "Rb": 0.01, "U": 0.14}, "lowest_empty_state_shares": {"O": 0.1, "Si": 0.0, "Hf": 0.01, "Rb": 0.0, "U": 0.9}, "threshold_shift_V": -1.159, "largest_force_left_eV_per_angstrom": 0.096, "dopants": {"Rb": {"effective_coordination_number": 5.49, "oxygen_bond_angstrom": 2.975, "share_of_its_oxygens_on_Si": 0.48, "share_of_its_oxygens_on_Hf": 0.48}, "U": {"effective_coordination_number": 4.48, "oxygen_bond_angstrom": 2.024, "share_of_its_oxygens_on_Si": 0.09, "share_of_its_oxygens_on_Hf": 0.73}}, "Si_O_Si_bridges": 47, "oxygens_on_one_Si": 3, "O_O_bonds": 0}, "structure_from_the_learned_potentials": {"cell_angstrom": [10.5, 10.5, 30.0], "elements": "O Si O O O O O O Si Si O O O Si O O O Si O O Si O O O Si Si O Si Si Si Si O O O O O O Si Si O Si O Si O O O O O Si Si O O O Si O O O Si O O Si O Si O O Si Si O O O O O Hf O O O Hf O O O O O O O O O Hf O Hf O O O O O O O Hf O O O O O Hf O Hf O O O Hf O Hf Hf Hf O O O Hf O Hf Hf O O O Hf Hf O Hf O Hf O O Hf O O O Hf O Hf Hf Hf O Hf O O Rb O Rb O O O Rb O U Rb O O O U O Rb Rb", "tags": "11000011000111110101000110110001100010001001010111000100100101010110100021211122221122221212212211122111121222221212111121122122212211111212211111111111111111111", "positions_angstrom": [[7.952, 6.718, 10.736], [0.762, 1.196, 9.481], [7.84, 9.416, 5.865], [8.157, 5.403, 7.654], [1.144, 0.239, 6.111], [3.814, 4.537, 5.852], [8.182, 8.651, 12.442], [6.516, 0.961, 10.011], [5.002, 1.686, 6.387], [2.759, 5.348, 6.815], [5.724, 2.92, 5.641], [3.746, 1.642, 11.792], [6.373, 8.862, 10.567], [3.153, 0.212, 11.225], [7.532, 4.667, 11.938], [5.381, 5.699, 10.174], [7.448, 3.324, 9.162], [9.022, 5.431, 11.421], [1.737, 1.59, 8.234], [2.163, 7.851, 14.276], [8.158, 5.497, 6.026], [0.932, 2.723, 5.913], [3.029, 6.828, 6.233], [9.427, 4.988, 9.904], [9.722, 8.251, 11.958], [9.995, 9.21, 8.917], [9.931, 8.629, 10.402], [0.856, 3.287, 11.723], [6.322, 9.556, 6.431], [4.019, 7.942, 6.849], [8.679, 4.283, 8.704], [4.892, 4.272, 12.254], [9.9, 6.66, 12.231], [1.177, 5.092, 6.713], [6.14, 9.698, 8.049], [0.122, 8.522, 5.868], [1.415, 10.363, 14.744], [4.744, 5.787, 8.711], [5.435, 4.437, 6.096], [9.903, 0.354, 8.967], [6.05, 5.321, 11.64], [5.652, 0.36, 5.77], [0.051, 3.935, 6.491], [2.903, 4.514, 14.683], [9.838, 3.474, 7.886], [4.89, 3.116, 10.042], [8.956, 8.503, 7.904], [1.727, 0.324, 10.465], [1.751, 9.233, 13.647], [6.128, 2.376, 9.285], [4.578, 7.365, 8.285], [5.369, 8.294, 6.017], [9.338, 4.465, 5.537], [7.086, 7.804, 11.529], [8.583, 6.984, 5.626], [2.973, 9.179, 6.758], [0.308, 2.427, 10.428], [1.333, 9.26, 6.715], [5.412, 1.902, 7.932], [2.42, 3.836, 11.265], [9.041, 8.372, 6.283], [4.229, 10.146, 10.11], [1.845, 1.586, 6.614], [6.007, 6.83, 12.362], [5.596, 4.886, 7.658], [3.937, 3.198, 11.361], [5.794, 10.032, 9.624], [3.397, 1.702, 6.204], [0.276, 9.09, 12.827], [3.217, 5.222, 8.397], [0.969, 8.95, 8.272], [6.674, 5.241, 5.397], [6.565, 7.77, 24.177], [10.112, 0.924, 18.411], [0.022, 6.032, 24.55], [1.176, 5.625, 20.331], [8.491, 9.334, 18.472], [9.384, 2.431, 20.966], [2.464, 9.528, 24.597], [5.268, 9.52, 24.546], [2.782, 4.273, 22.773], [0.063, 4.284, 22.587], [1.832, 8.239, 20.098], [4.328, 9.494, 20.994], [2.464, 6.022, 24.591], [8.038, 0.774, 22.786], [6.564, 0.771, 24.173], [7.71, 9.524, 24.603], [10.136, 4.272, 20.471], [0.069, 0.775, 22.59], [4.457, 7.964, 18.783], [0.014, 2.535, 24.541], [2.788, 0.773, 22.782], [9.594, 9.443, 16.793], [5.319, 7.765, 22.588], [8.041, 7.778, 22.792], [3.091, 9.378, 19.192], [7.305, 7.924, 17.743], [2.258, 9.445, 17.376], [5.311, 4.27, 22.58], [2.458, 2.527, 24.592], [9.554, 7.47, 18.796], [5.88, 0.352, 20.387], [9.157, 4.316, 18.691], [0.756, 0.024, 16.654], [0.071, 7.789, 22.597], [5.144, 2.422, 17.49], [8.035, 4.279, 22.78], [3.902, 6.022, 23.064], [7.705, 2.524, 24.592], [9.153, 6.028, 23.076], [1.314, 4.276, 24.17], [2.933, 4.629, 20.364], [5.317, 0.766, 22.585], [7.286, 0.562, 18.685], [5.267, 6.016, 24.542], [5.452, 7.622, 20.438], [9.732, 9.58, 20.525], [0.11, 7.55, 20.477], [7.853, 6.168, 18.555], [5.263, 2.523, 24.539], [10.16, 4.314, 12.108], [1.98, 1.865, 17.28], [1.32, 7.778, 24.18], [1.315, 0.777, 24.175], [6.719, 6.175, 20.061], [3.904, 9.523, 23.069], [7.71, 6.021, 24.601], [9.148, 2.528, 23.067], [6.887, 9.14, 20.319], [0.02, 9.536, 24.561], [3.898, 2.524, 23.062], [0.96, 3.052, 19.457], [0.053, 1.8, 15.781], [6.224, 2.475, 20.068], [10.382, 2.893, 17.554], [8.297, 2.59, 16.872], [6.56, 4.272, 24.168], [0.207, 0.922, 20.334], [9.157, 9.528, 23.081], [2.789, 7.776, 22.785], [3.333, 2.16, 18.77], [4.033, 6.122, 20.982], [9.239, 6.02, 20.999], [2.811, 6.551, 12.052], [3.373, 4.2, 18.549], [9.24, 1.041, 13.462], [2.066, 0.63, 19.805], [4.517, 0.462, 18.933], [6.808, 4.78, 17.558], [4.825, 10.257, 16.154], [0.722, 4.218, 16.304], [6.999, 2.761, 18.299], [10.259, 6.831, 15.334], [2.876, 9.725, 12.49], [1.108, 2.455, 13.064], [3.516, 2.732, 20.813], [1.961, 2.91, 15.117], [3.492, 1.875, 14.796], [3.126, 6.492, 16.76], [5.634, 3.927, 15.059]]}, "structure_after_r2SCAN": {"cell_angstrom": [10.5, 10.5, 30.0], "elements": "O Si O O O O O O Si Si O O O Si O O O Si O O Si O O O Si Si O Si Si Si Si O O O O O O Si Si O Si O Si O O O O O Si Si O O O Si O O O Si O O Si O Si O O Si Si O O O O O Hf O O O Hf O O O O O O O O O Hf O Hf O O O O O O O Hf O O O O O Hf O Hf O O O Hf O Hf Hf Hf O O O Hf O Hf Hf O O O Hf Hf O Hf O Hf O O Hf O O O Hf O Hf Hf Hf O Hf O O Rb O Rb O O O Rb O U Rb O O O U O Rb Rb", "tags": "11000011000111110101000110110001100010001001010111000100100101010110100021211122221122221212212211122111121222221212111121122122212211111212211111111111111111111", "positions_angstrom": [[7.944, 6.741, 10.717], [0.747, 1.212, 9.469], [7.84, 9.416, 5.865], [8.157, 5.403, 7.654], [1.144, 0.239, 6.111], [3.814, 4.537, 5.852], [8.156, 8.677, 12.426], [6.518, 0.956, 10.007], [5.002, 1.686, 6.387], [2.759, 5.348, 6.815], [5.724, 2.92, 5.641], [3.762, 1.637, 11.777], [6.335, 8.864, 10.568], [3.147, 0.226, 11.191], [7.552, 4.69, 11.93], [5.381, 5.702, 10.171], [7.448, 3.324, 9.162], [9.03, 5.461, 11.41], [1.737, 1.59, 8.234], [2.108, 7.925, 14.272], [8.158, 5.497, 6.026], [0.932, 2.723, 5.913], [3.029, 6.828, 6.233], [9.417, 5.018, 9.889], [9.704, 8.29, 11.961], [9.995, 9.21, 8.917], [9.923, 8.639, 10.401], [0.863, 3.304, 11.652], [6.322, 9.556, 6.431], [4.019, 7.942, 6.849], [8.679, 4.283, 8.704], [4.914, 4.261, 12.237], [9.874, 6.699, 12.235], [1.177, 5.092, 6.713], [6.14, 9.698, 8.049], [0.122, 8.522, 5.868], [1.499, 10.51, 14.635], [4.744, 5.787, 8.711], [5.435, 4.437, 6.096], [9.903, 0.354, 8.967], [6.056, 5.324, 11.632], [5.652, 0.36, 5.77], [0.051, 3.935, 6.491], [2.793, 4.574, 14.38], [9.838, 3.474, 7.886], [4.897, 3.115, 10.028], [8.956, 8.503, 7.904], [1.708, 0.356, 10.462], [1.743, 9.3, 13.603], [6.131, 2.372, 9.284], [4.578, 7.365, 8.285], [5.369, 8.294, 6.017], [9.338, 4.465, 5.537], [7.073, 7.813, 11.517], [8.583, 6.984, 5.626], [2.973, 9.179, 6.758], [0.281, 2.473, 10.36], [1.333, 9.26, 6.715], [5.412, 1.902, 7.932], [2.435, 3.822, 11.205], [9.041, 8.372, 6.283], [4.208, 10.173, 10.059], [1.845, 1.586, 6.614], [6.015, 6.829, 12.364], [5.596, 4.886, 7.658], [3.95, 3.196, 11.349], [5.78, 10.038, 9.616], [3.397, 1.702, 6.204], [0.245, 9.153, 12.825], [3.217, 5.222, 8.397], [0.969, 8.95, 8.272], [6.674, 5.241, 5.397], [6.652, 7.858, 23.999], [10.214, 1.043, 18.255], [0.109, 6.119, 24.372], [1.264, 5.74, 20.165], [8.56, 9.417, 18.365], [9.466, 2.521, 20.784], [2.551, 9.616, 24.419], [5.356, 9.607, 24.368], [2.869, 4.36, 22.595], [0.15, 4.371, 22.409], [1.925, 8.379, 19.984], [4.408, 9.586, 20.813], [2.551, 6.11, 24.413], [8.125, 0.861, 22.608], [6.651, 0.859, 23.995], [7.797, 9.612, 24.425], [10.232, 4.374, 20.327], [0.156, 0.862, 22.412], [4.514, 8.056, 18.588], [0.101, 2.623, 24.363], [2.875, 0.86, 22.604], [9.639, 9.565, 16.646], [5.406, 7.852, 22.41], [8.128, 7.865, 22.614], [3.171, 9.481, 19.017], [7.4, 7.99, 17.623], [2.284, 9.515, 17.227], [5.398, 4.357, 22.402], [2.545, 2.615, 24.414], [9.672, 7.562, 18.615], [5.955, 0.444, 20.229], [9.23, 4.398, 18.557], [0.805, 0.131, 16.558], [0.158, 7.876, 22.419], [5.28, 2.549, 17.372], [8.122, 4.366, 22.602], [3.989, 6.11, 22.886], [7.792, 2.612, 24.414], [9.24, 6.115, 22.898], [1.401, 4.364, 23.992], [3.014, 4.713, 20.193], [5.404, 0.854, 22.407], [7.39, 0.687, 18.544], [5.354, 6.103, 24.364], [5.498, 7.717, 20.261], [9.812, 9.679, 20.327], [0.216, 7.643, 20.309], [7.95, 6.262, 18.481], [5.35, 2.61, 24.361], [10.207, 4.364, 12.067], [2.083, 1.957, 17.096], [1.407, 7.865, 24.002], [1.402, 0.864, 23.997], [6.794, 6.291, 19.964], [3.991, 9.611, 22.891], [7.797, 6.108, 24.423], [9.235, 2.616, 22.889], [6.966, 9.238, 20.126], [0.107, 9.623, 24.383], [3.986, 2.611, 22.884], [1.046, 3.162, 19.316], [0.116, 1.933, 15.642], [6.322, 2.546, 19.952], [10.464, 3.027, 17.426], [8.376, 2.69, 16.732], [6.647, 4.36, 23.99], [0.312, 1.026, 20.179], [9.244, 9.616, 22.903], [2.876, 7.863, 22.607], [3.468, 2.257, 18.59], [4.104, 6.212, 20.793], [9.31, 6.116, 20.803], [2.727, 6.496, 12.126], [3.45, 4.298, 18.381], [9.173, 1.113, 13.464], [2.16, 0.752, 19.607], [4.616, 0.535, 18.747], [6.88, 4.871, 17.505], [4.854, 10.317, 15.948], [0.84, 4.332, 16.233], [7.124, 2.853, 18.197], [10.162, 6.951, 15.349], [2.877, 9.707, 12.428], [1.093, 2.409, 12.953], [3.614, 2.814, 20.62], [1.976, 2.951, 14.952], [3.65, 2.106, 14.74], [2.967, 6.572, 16.677], [5.572, 4.203, 15.102]]}, "run_times": ["melt and quench of 2 cells with the learned potential PET-MAD, 64 runs (161 atoms): 2,244 to 7,553 s each on 4 vCPUs (AMD EPYC, Intel Xeon).", "r²SCAN relaxation, 122 runs (161 atoms): 326 to 2,683 s each on 16 vCPUs (AMD EPYC, Intel Xeon).", "HSE06 single point, 2 runs (161 atoms): 611 to 837 s each on 16 vCPUs (AMD EPYC)."]}